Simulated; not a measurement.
{"formula": "Ba5Ru2O9Cl2", "space_group": "P6_3/mmc", "property": "Bader charges", "method": {"name": "r²SCAN, with Bader's analysis of the density", "program": "our DFT code", "known_error": "In our tests on over 100 crystals, our DFT code's and VASP's mean charges of an element differed by 0.01 e in the median, and by about 0.3 e at most, in perchlorates, where our DFT code's match a calculation with all the electrons."}, "notes": ["Sites are numbered by element in the order of the structure's list, and are given only where an element's atoms differ by 0.05 e or more.", "A Bader charge is not an oxidation state: in a salt it's usually smaller, and in an alloy it also counts how the atoms share the space.", "Our own script averages the atoms' charges, and gives any maximum of the density on a bond between two like atoms of a non-metal or metalloid to those atoms.", "The remaining notes are on the crystal's structure and ground state.", "A non-collinear magnetic order, of which none was calculated, may be lower.", "r²SCAN can choose the wrong magnetic order, or give one to a crystal that really has none."], "caution": "The crystal's structure or ground state is in some doubt; see the notes after the results.", "values": {"mean_charges_e": {"Ba": 1.61, "Ru": 2.04, "O": -1.16, "Cl": -0.84}, "charges_of_unlike_sites_e": {"O1": -1.21, "O2": -1.13}, "mean_basin_volumes_Å3": {"Ba": 24.7, "Ru": 9.9, "O": 14.0, "Cl": 37.6}}, "structure": {"cell": {"a": 5.833, "c": 25.083}, "sites": [["Ba", "2c", "1/3", "2/3", 0.25], ["Ba", "4f", "1/3", "2/3", 0.0828], ["Ba", "4f", "1/3", "2/3", 0.6709], ["Ru", "4e", 0, 0, 0.1941], ["O", "6h", 0.8491, 0.6982, 0.25], ["O", "12k", 0.1599, 0.3198, 0.1562], ["Cl", "4f", "1/3", "2/3", 0.5458]], "relaxed_in": "r²SCAN", "starting_structure": "a measured one from the Crystallography Open Database"}, "ground_state": {"method": "r²SCAN", "program": "our DFT code", "energy_above_hull_meV_per_atom": 0, "magnetic_order": "antiferromagnetic"}, "notes_on_the_results": {"notes": ["The basins leave out 7% of the cell, where the density is under 0.001 electrons per bohr³.", "The remaining notes are on the crystal's structure and ground state.", "Without a U, the gap in r²SCAN of a compound with moments on an open d shell can be several times too narrow.", "The ground state leaves out spin–orbit coupling, which is strong on Ru, and can change or remove the moments, and with them the order and any gap."]}, "run_times": {"this_property": ["Our DFT code, r²SCAN single point with Bader charges (72 atoms, 30 k-points, spin-polarised): 4.9 min on 16 vCPUs (AMD EPYC)."]}}